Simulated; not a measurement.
{"formula": "Ca2SiS4", "space_group": "Pnma", "property": "spin–orbit splittings at the band edges", "method": {"name": "r²SCAN with spin–orbit coupling", "program": "dft", "known_error": "In our tests on 11 semiconductors with no atom heavier than tellurium, r²SCAN's split-off energies were typically 5% under the measured ones (in Carrier and Wei, arXiv:cond-mat/0403409), while its gaps are usually too narrow, and its spin splittings have had only one test against measurement (Sakano et al., arXiv:1205.3005)."}, "notes": ["The bands, and so the gap, were made self-consistent with spin–orbit coupling, with no atom moved.", "The crystal has an inversion, which with time reversal keeps every level twofold, so no band's spins are split.", "Coordinates of k are in the reciprocal axes of the conventional cell.", "The remaining notes are on the crystal's structure and ground state.", "The gap in r²SCAN is typically 20 to 30% too narrow, by our tests."], "caution": "The crystal's structure or ground state is in some doubt; see the notes after the results.", "structure": {"cell": {"a": 13.585, "b": 8.19, "c": 6.218}, "sites": [["Ca", "4a", 0, 0, 0], ["Ca", "4c", 0.227, 0.25, 0.4828], ["Si", "4c", 0.4067, 0.25, 0.9055], ["S", "4c", 0.0532, 0.25, 0.7223], ["S", "4c", 0.4074, 0.25, 0.2455], ["S", "8d", 0.167, 0.5438, 0.2688]], "relaxed_in": "r²SCAN", "starting_structure": "a calculated one from the Materials Project"}, "values": {"r²SCAN_gap_without_the_coupling_eV": 3.54, "r²SCAN_gap_with_the_coupling_eV": 3.54, "valence_top_at": "near k = (0, 0, 0.46)", "conduction_bottom_at": "near k = (0, 0, 0.46)", "valence_spin_splitting_meV": 0, "valence_spin_splitting_coefficient_α_eV_Å": 0, "conduction_spin_splitting_meV": 0, "conduction_spin_splitting_coefficient_α_eV_Å": 0}, "ground_state": {"method": "r²SCAN", "program": "dft", "energy_above_hull_meV_per_atom": 0, "magnetic_order": "none"}, "notes_on_the_results": {"notes": ["Without the coupling, neither edge is a threefold level that lies clear of the other bands, so no split-off energy is given.", "The remaining notes are on the crystal's structure and ground state.", "Learned potentials relaxed some other structures of this formula and put them higher, and DFT didn't calculate them, so one may still be lower."]}, "run_times": {"this_property": ["r²SCAN+SOC single point with band energies (28 atoms, 18 k-points, with a search for the band edges over many further k-points): 36 s on 16 vCPUs (AMD EPYC)."]}}